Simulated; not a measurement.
{"material": "amorphous GaInO₃ on SiGe₃", "family": "amorphous insulators on silicon, germanium and other cubic channels", "design": {"channel": "SiGe3", "host": "Ga", "guest": "In", "share": 0.5, "nitrogen": 0}, "what": "one cell of amorphous GaInO₃", "formula": "Ga24In24O72", "method": "Quenched from the melt with the learned potential PET-MAD, which also gave the vibrations, and relaxed with its cell in r²SCAN (our DFT code). The gap with vibrations is from one snapshot, so its difference from the gap at rest is noisy. A gap is at Γ. It passes over one filled level for every 20 anions, and up to as many empty ones that are spread over fewer than ten atoms. The optical permittivity is from r²SCAN in VASP.", "check_against_measurements": {"summary": "This method failed its check, against internal photoemission from one group on 12 channels and photoemission from seven groups on silicon. Between channels, a change in the insulator's conduction edge over the channel's valence edge was 0.68 eV off (root mean square), where 0.5 was allowed and predicting no change gives 0.70. A change of insulator was 0.69 eV off for electrons, against 0.64, and 0.87 for holes, against 0.92. Without silica, both were about twice as far off as predicting no change. Against internal photoemission, the conduction edges of insulators other than silica lay 0.5 eV too low on silicon, on average, and 0.5 eV too high on germanium. Barriers for holes were 0.7 eV too high on average, and Al₂O₃'s and HfO₂'s on silicon 0.9 to 2.3 eV too high. Nine of the alloy channels weren't compared, SiGe among them. The channel's gap, which the barrier for electrons subtracts, is unchecked, as are the density, the permittivity and the bonds.", "properties": {}}, "caveats": ["By our own rule, a cell is partly crystallised if its cations' strongest Bragg peak is over half a perfect crystal's. Glassy ones have 0.15 to 0.4 of it, and some lie between.", "The hybrid's gaps of these glasses can miss those of real films by about 2 eV either way. Silica's is 9.9 eV against a measured 8.9 (Afanas'ev and Stesmans, 2000)."], "quench_ps": 13.8, "partly_crystallised": false, "density_g_cm3": 6.075, "optical_permittivity_zz": 4.068, "gap_ev": {"r2scan": 1.794, "hse06": 2.817, "dielectric_dependent_pbe0": 3.502, "dielectric_dependent_pbe0_with_vibrations": 3.345}, "cations": {"Ga": {"anions_around": 4.667, "median_bond_angstrom": 1.9}, "In": {"anions_around": 5.667, "median_bond_angstrom": 2.17}}, "largest_force_left_ev_angstrom": 0.042, "structure_from_learned_potential": {"lattice_angstrom": [[11.554, 0.0, 0.0], [0.0, 11.554, 0.0], [0.0, 0.0, 11.554]], "sites_fractional": [["Ga", 0.3434, 0.3185, 0.0167], ["O", 0.8279, 0.1318, 0.1291], ["Ga", 0.5658, 0.4575, 0.2533], ["O", 0.6511, 0.0648, 0.5456], ["O", 0.076, 0.8078, 0.2144], ["O", 0.3954, 0.5404, 0.5936], ["O", 0.9957, 0.3225, 0.7446], ["Ga", 0.7143, 0.4184, 0.5162], ["O", 0.1654, 0.5245, 0.7097], ["Ga", 0.1394, 0.6768, 0.6714], ["O", 0.6757, 0.1041, 0.3041], ["In", 0.5469, 0.8415, 0.8807], ["O", 0.2178, 0.1289, 0.3478], ["O", 0.6136, 0.5049, 0.4103], ["In", 0.9555, 0.1208, 0.0], ["O", 0.6295, 0.2625, 0.869], ["O", 0.5238, 0.843, 0.6943], ["O", 0.9025, 0.1231, 0.8196], ["O", 0.7012, 0.6499, 0.634], ["O", 0.3991, 0.0697, 0.197], ["O", 0.7456, 0.4559, 0.9173], ["O", 0.8621, 0.6607, 0.0739], ["O", 0.2654, 0.7671, 0.6274], ["O", 0.9176, 0.3085, 0.9796], ["O", 0.5976, 0.1289, 0.0658], ["Ga", 0.9186, 0.2171, 0.4615], ["In", 0.8534, 0.4633, 0.0717], ["O", 0.5651, 0.3324, 0.5442], ["Ga", 0.5954, 0.7563, 0.5882], ["Ga", 0.2173, 0.9261, 0.6725], ["In", 0.105, 0.6141, 0.1409], ["In", 0.8568, 0.7192, 0.5547], ["In", 0.9419, 0.9085, 0.8029], ["O", 0.7661, 0.2757, 0.4561], ["O", 0.992, 0.1276, 0.5744], ["O", 0.1991, 0.197, 0.75], ["In", 0.8214, 0.2951, 0.8209], ["In", 0.2687, 0.8101, 0.9224], ["O", 0.4297, 0.8101, 0.0125], ["O", 0.5558, 0.2966, 0.2977], ["O", 0.9355, 0.8229, 0.4203], ["Ga", 0.0383, 0.1576, 0.7229], ["Ga", 0.5719, 0.3194, 0.7116], ["O", 0.1266, 0.9181, 0.5104], ["In", 0.4324, 0.6284, 0.0471], ["O", 0.3276, 0.8871, 0.3708], ["O", 0.0482, 0.0406, 0.1606], ["O", 0.0937, 0.7734, 0.7865], ["In", 0.3766, 0.2307, 0.3126], ["O", 0.7022, 0.801, 0.4754], ["Ga", 0.7563, 0.7395, 0.9847], ["O", 0.2845, 0.6127, 0.1554], ["O", 0.003, 0.6231, 0.3003], ["O", 0.683, 0.8751, 0.0056], ["Ga", 0.2413, 0.0895, 0.8817], ["Ga", 0.6131, 0.1887, 0.437], ["In", 0.3103, 0.2115, 0.613], ["In", 0.668, 0.9837, 0.1426], ["Ga", 0.9705, 0.9668, 0.5229], ["Ga", 0.8694, 0.5418, 0.344], ["O", 0.5108, 0.4423, 0.7985], ["O", 0.9206, 0.5541, 0.7545], ["In", 0.5122, 0.0238, 0.6546], ["Ga", 0.4518, 0.435, 0.484], ["Ga", 0.0381, 0.3604, 0.3118], ["O", 0.3448, 0.6464, 0.8822], ["O", 0.6794, 0.4085, 0.1295], ["O", 0.9542, 0.9359, 0.9797], ["O", 0.8838, 0.0498, 0.4116], ["O", 0.2856, 0.2727, 0.1557], ["O", 0.8182, 0.9281, 0.232], ["O", 0.0341, 0.6531, 0.5545], ["O", 0.1152, 0.7429, 0.0066], ["O", 0.4668, 0.1962, 0.7027], ["O", 0.3323, 0.3193, 0.4786], ["O", 0.8971, 0.4214, 0.2451], ["O", 0.376, 0.1758, 0.9403], ["O", 0.7691, 0.6542, 0.2956], ["In", 0.2245, 0.0973, 0.1573], ["In", 0.0045, 0.466, 0.6178], ["O", 0.2587, 0.4008, 0.9096], ["In", 0.7229, 0.9621, 0.4078], ["In", 0.1037, 0.7541, 0.3993], ["In", 0.9974, 0.6532, 0.8909], ["O", 0.4102, 0.4593, 0.3274], ["O", 0.213, 0.9682, 0.0169], ["In", 0.601, 0.7052, 0.3308], ["In", 0.8948, 0.7695, 0.2376], ["O", 0.2445, 0.6406, 0.4082], ["O", 0.1492, 0.4494, 0.2498], ["O", 0.727, 0.3864, 0.6866], ["O", 0.0159, 0.3572, 0.4747], ["O", 0.4899, 0.7259, 0.4728], ["O", 0.981, 0.2134, 0.3097], ["O", 0.8872, 0.8861, 0.6348], ["O", 0.0912, 0.0007, 0.7469], ["O", 0.3156, 0.0284, 0.5864], ["Ga", 0.9182, 0.0715, 0.2514], ["Ga", 0.5927, 0.4098, 0.9458], ["O", 0.3058, 0.9515, 0.8086], ["O", 0.6284, 0.6683, 0.9094], ["In", 0.0872, 0.355, 0.9071], ["O", 0.4663, 0.1054, 0.4208], ["Ga", 0.0777, 0.8952, 0.0765], ["O", 0.5626, 0.0153, 0.8319], ["Ga", 0.2468, 0.0035, 0.4361], ["Ga", 0.3496, 0.6801, 0.5213], ["In", 0.6885, 0.2374, 0.1798], ["Ga", 0.5322, 0.1374, 0.9226], ["O", 0.8449, 0.5213, 0.5008], ["O", 0.5799, 0.8871, 0.2807], ["O", 0.5441, 0.6071, 0.1904], ["O", 0.03, 0.5109, 0.0038], ["O", 0.4647, 0.4273, 0.0384], ["Ga", 0.2784, 0.5322, 0.2922], ["In", 0.7404, 0.5768, 0.7851], ["O", 0.8462, 0.7503, 0.8504], ["In", 0.3381, 0.5053, 0.7758], ["Ga", 0.4468, 0.9746, 0.3126], ["O", 0.1288, 0.1802, 0.9672]]}, "structure_after_r2scan": {"lattice_angstrom": [[11.523, -0.267, 0.054], [-0.267, 11.451, 0.012], [0.054, 0.012, 11.567]], "sites_fractional": [["Ga", 0.3403, 0.3199, 0.0174], ["O", 0.8229, 0.1275, 0.1304], ["Ga", 0.5618, 0.4547, 0.2465], ["O", 0.6377, 0.0596, 0.549], ["O", 0.0829, 0.8076, 0.2028], ["O", 0.3968, 0.5357, 0.5931], ["O", 0.9919, 0.3278, 0.744], ["Ga", 0.713, 0.4149, 0.5174], ["O", 0.1646, 0.5287, 0.7199], ["Ga", 0.1451, 0.6769, 0.6645], ["O", 0.6736, 0.1029, 0.3081], ["In", 0.5576, 0.8376, 0.8835], ["O", 0.2128, 0.1239, 0.3532], ["O", 0.6081, 0.5039, 0.4095], ["In", 0.9503, 0.1218, 0.0006], ["O", 0.6267, 0.2643, 0.877], ["O", 0.536, 0.8374, 0.7004], ["O", 0.8961, 0.1214, 0.8185], ["O", 0.6986, 0.6427, 0.6317], ["O", 0.388, 0.0585, 0.1967], ["O", 0.7526, 0.4599, 0.9154], ["O", 0.8679, 0.6636, 0.076], ["O", 0.275, 0.7652, 0.6215], ["O", 0.9149, 0.3087, 0.9798], ["O", 0.592, 0.1234, 0.0718], ["Ga", 0.9166, 0.215, 0.462], ["In", 0.8564, 0.4661, 0.0688], ["O", 0.5635, 0.3306, 0.5462], ["Ga", 0.6004, 0.7535, 0.5889], ["Ga", 0.2041, 0.9199, 0.6834], ["In", 0.1082, 0.6198, 0.1322], ["In", 0.8655, 0.7125, 0.5559], ["In", 0.9333, 0.9174, 0.8004], ["O", 0.7647, 0.2722, 0.4592], ["O", 0.9925, 0.1293, 0.5755], ["O", 0.1986, 0.2119, 0.7504], ["In", 0.8175, 0.2932, 0.8232], ["In", 0.286, 0.8205, 0.9335], ["O", 0.4425, 0.818, 0.0237], ["O", 0.5568, 0.2943, 0.2974], ["O", 0.9525, 0.8222, 0.4184], ["Ga", 0.0372, 0.1649, 0.7231], ["Ga", 0.5716, 0.3218, 0.7169], ["O", 0.1263, 0.9225, 0.529], ["In", 0.4429, 0.6305, 0.0455], ["O", 0.3037, 0.8792, 0.3728], ["O", 0.0407, 0.0375, 0.1595], ["O", 0.0936, 0.7884, 0.763], ["In", 0.3753, 0.2276, 0.3133], ["O", 0.7114, 0.7956, 0.4745], ["Ga", 0.7619, 0.7391, 0.9903], ["O", 0.2887, 0.6188, 0.1496], ["O", 0.009, 0.6231, 0.2964], ["O", 0.6947, 0.8773, 0.004], ["Ga", 0.2304, 0.0923, 0.8793], ["Ga", 0.607, 0.1834, 0.4401], ["In", 0.3153, 0.2127, 0.6179], ["In", 0.663, 0.9776, 0.145], ["Ga", 0.9712, 0.9655, 0.52], ["Ga", 0.8728, 0.54, 0.341], ["O", 0.5179, 0.4483, 0.8021], ["O", 0.9184, 0.5694, 0.7365], ["In", 0.501, 0.0172, 0.6668], ["Ga", 0.4559, 0.4347, 0.4793], ["Ga", 0.0337, 0.3622, 0.3056], ["O", 0.3602, 0.6584, 0.8805], ["O", 0.6773, 0.4063, 0.1221], ["O", 0.9499, 0.9344, 0.9771], ["O", 0.8798, 0.0462, 0.415], ["O", 0.2854, 0.2701, 0.1583], ["O", 0.8113, 0.922, 0.2368], ["O", 0.0442, 0.6495, 0.5447], ["O", 0.1207, 0.7476, 0.9911], ["O", 0.4674, 0.1947, 0.7095], ["O", 0.3357, 0.3147, 0.4781], ["O", 0.8911, 0.4171, 0.2421], ["O", 0.371, 0.1785, 0.9411], ["O", 0.7734, 0.6499, 0.2953], ["In", 0.2171, 0.0952, 0.1628], ["In", 0.0051, 0.4673, 0.6136], ["O", 0.2619, 0.4093, 0.9141], ["In", 0.7127, 0.9615, 0.4128], ["In", 0.1223, 0.7585, 0.3924], ["In", 0.0014, 0.6597, 0.8766], ["O", 0.4064, 0.4521, 0.3193], ["O", 0.2113, 0.9761, 0.0147], ["In", 0.6071, 0.6988, 0.3349], ["In", 0.9013, 0.7721, 0.2416], ["O", 0.2498, 0.6316, 0.4028], ["O", 0.1457, 0.4491, 0.2337], ["O", 0.7284, 0.3834, 0.6877], ["O", 0.0145, 0.3607, 0.4692], ["O", 0.4928, 0.7303, 0.473], ["O", 0.9786, 0.2113, 0.3086], ["O", 0.8847, 0.8838, 0.6333], ["O", 0.0934, 0.015, 0.7652], ["O", 0.3168, 0.0275, 0.5963], ["Ga", 0.9118, 0.0678, 0.2522], ["Ga", 0.5978, 0.4109, 0.9543], ["O", 0.3061, 0.9546, 0.8084], ["O", 0.6279, 0.6632, 0.9216], ["In", 0.0884, 0.3616, 0.9036], ["O", 0.4571, 0.0967, 0.4163], ["Ga", 0.0746, 0.8955, 0.0666], ["O", 0.5584, 0.0147, 0.8398], ["Ga", 0.2493, 0.0064, 0.4484], ["Ga", 0.352, 0.6734, 0.5188], ["In", 0.6888, 0.2357, 0.1817], ["Ga", 0.5249, 0.1359, 0.9305], ["O", 0.8446, 0.5204, 0.4974], ["O", 0.5699, 0.882, 0.2847], ["O", 0.5493, 0.6075, 0.19], ["O", 0.0298, 0.5181, 0.9929], ["O", 0.4657, 0.4301, 0.0425], ["Ga", 0.2793, 0.5287, 0.282], ["In", 0.7365, 0.579, 0.7855], ["O", 0.8448, 0.7487, 0.8503], ["In", 0.3447, 0.5126, 0.7777], ["Ga", 0.4342, 0.9626, 0.3094], ["O", 0.1226, 0.1868, 0.9647]]}, "run_times": ["r²SCAN and HSE06 on the channel's crystal in our DFT code (8 atoms): 227 s on 16 vCPUs (AMD EPYC).", "melt, quench and vibrations of the glass with PET-MAD, 6 runs (120 atoms): 2,327 to 3,367 s each on 4 vCPUs (AMD EPYC).", "r²SCAN relaxation of the glass in our DFT code, 6 runs (120 atoms): 232 to 1,152 s each on 16 vCPUs (Intel Xeon).", "levels of the glass in our DFT code, once with HSE06 and twice with dielectric-dependent PBE0, 6 runs (120 atoms): 432 to 742 s each on 16 vCPUs (AMD EPYC, Intel Xeon).", "melt and quench of the insulator on the channel with PET-MAD, 10 runs (249 atoms): 565 to 1,381 s each on 16 vCPUs (AMD EPYC, Intel Xeon).", "r²SCAN relaxation of the stack in our DFT code, 10 runs (249 atoms): 275 to 1,226 s each on 16 vCPUs (AMD EPYC, Intel Xeon)."]}